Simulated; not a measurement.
{"formula": "ZrRuPdGa", "space_group": "I-4m2", "property": "Mössbauer parameters", "of": {"nucleus": "99Ru"}, "method": {"name": "r²SCAN", "program": "dft", "known_error": "In our tests its isomer shifts missed 11 measured ones by 0.06 mm/s on average, of a range of 1.9."}, "notes": ["The parameters are for atoms at rest. Velocities are for the γ ray of 89.4 keV. The coupling is eQVzz, for the excited level's tabulated quadrupole moment Q of +231 mb (Stone, IAEA, INDC(NDS)-0833, 2021).", "The isomer shift is against Ru metal, from the density at the nucleus by a straight line that is fitted to the measured shifts of 11 sites. Four of those are complex ions, which we calculated in salts of our own choice. We haven't compared this nucleus's calculated couplings with measured ones."], "structure": {"cell": {"a": 4.239, "c": 7.043}, "sites": [["Zr", "2a", 0, 0, 0], ["Ru", "2c", 0, 0.5, 0.25], ["Pd", "2d", 0, 0.5, 0.75], ["Ga", "2b", 0, 0, 0.5]], "relaxed_in": "r²SCAN", "starting_structure": "a calculated one from the Alexandria database"}, "values": {"sites": {"Ru": {"isomer_shift_mm_per_s": -0.39, "quadrupole_coupling_mm_per_s": 0.17, "Vzz_1e21_V_per_m2": 2.25, "asymmetry": 0, "Vzz_axis": "along c"}}}, "ground_state": {"method": "r²SCAN", "program": "dft", "energy_above_hull_meV_per_atom": 42, "magnetic_order": "none"}, "notes_on_the_results": {"notes": ["By Löwdin's projections, Ru's d orbitals hold 7.52 electrons, and dxy + dx²−y² − (dxz + dyz)/2 − dz² is −0.02, with z along the axis of Vzz. These counts move charge from anions to cations, so they compare only between sites with like neighbours, and to about 0.03 electron. A positive imbalance makes Vzz more positive, but uneven p orbitals, which aren't counted, often outweigh it."]}, "run_times": {"this_property": ["r²SCAN single point with electric field gradients (4 atoms, 16,000 k-points): 28 s on 16 vCPUs (AMD EPYC).", "r²SCAN single point with electric field gradients (4 atoms, 19×19×19 k-mesh): 47 s on 4 vCPUs (AMD EPYC).", "r²SCAN single point (4 atoms, 3,456 k-points): 38 s on 4 vCPUs (AMD EPYC).", "Together these used 13 vCPU-minutes."]}}